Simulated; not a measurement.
{"formula": "Pd2HfTe3", "space_group": "P2_1/m", "property": "Bader charges", "method": {"name": "r²SCAN+rVV10, with Bader's analysis of the density", "program": "our DFT code", "known_error": "In our tests on over 100 crystals, our DFT code's and VASP's mean charges of an element differed by 0.01 e in the median, and by about 0.3 e at most, in perchlorates, where our DFT code's match a calculation with all the electrons."}, "notes": ["Sites are numbered by element in the order of the structure's list, and are given only where an element's atoms differ by 0.05 e or more.", "A Bader charge is not an oxidation state: in a salt it's usually smaller, and in an alloy it also counts how the atoms share the space.", "Our own script averages the atoms' charges, and gives any maximum of the density on a bond between two like atoms of a non-metal or metalloid to those atoms.", "Electrons between the atoms, as in an electride, count as an atom's unless the density has a maximum there.", "The values leave out spin–orbit coupling."], "values": {"mean_charges_e": {"Pd": -0.39, "Hf": 1.76, "Te": -0.32}, "charges_of_unlike_sites_e": {"Pd1": -0.48, "Pd2": -0.31, "Te1": -0.14, "Te2": -0.33, "Te3": -0.5}, "mean_basin_volumes_Å3": {"Pd": 19.3, "Hf": 14.2, "Te": 33.4}}, "structure": {"cell": {"a": 7.504, "b": 3.962, "c": 10.583, "beta": 103.6}, "sites": [["Pd", "2e", 0.0608, 0.25, 0.4295], ["Pd", "2e", 0.5991, 0.25, 0.0881], ["Hf", "2e", 0.1994, 0.25, 0.705], ["Te", "2e", 0.5779, 0.25, 0.8289], ["Te", "2e", 0.7011, 0.25, 0.4815], ["Te", "2e", 0.9718, 0.25, 0.1653]], "relaxed_in": "r²SCAN+rVV10", "starting_structure": "a calculated one from the Alexandria database"}, "ground_state": {"method": "r²SCAN+rVV10", "program": "our DFT code", "energy_above_hull_meV_per_atom": 63, "magnetic_order": "none"}, "run_times": {"this_property": ["Our DFT code, r²SCAN+rVV10 single point with Bader charges (12 atoms, 320 k-points): 38 s on 16 vCPUs (Intel Xeon)."]}}